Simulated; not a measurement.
{"formula": "CuPt2Se4", "space_group": "P2/m", "property": "orbital make-up of the electronic states", "method": {"name": "r²SCAN, with Löwdin's projections of the states", "program": "our DFT code", "known_error": "In our tests on 61 crystals, our DFT code and VASP agreed within 0.05 eV on a centre and 1 point on a share nine times in ten, but another choice of orbitals often changes a share by 10 to 60% of itself, and typically moves a centre by 0.1 eV, or by 0.3 for an early metal's d and 0.7 for a metal's p."}, "notes": ["Our DFT code projects the states on free atoms' orbitals, made orthogonal by Löwdin's method, and our own script averages over energy, so counts and shares are approximate.", "A shell's centre is the mean energy of the middle 80% of its filled states, over all its element's atoms, and its marks are the means around their 10% and 90% points. Its count includes its share of the bonds, so a formally empty shell has one too.", "Energies are from the Fermi level, and states are counted down to −12 eV, or −17 for Se 4p. A shell may have gaps between its marks, so its centre is a mean and needn't be a level. Weight in a distant band can pull a mark far out, and the centre too.", "Densities of states are of both spins, and are converged to about 5%, except beside narrow peaks and in dips. Those at the Fermi level are averaged over about 0.1 eV, so beside a steep edge they take in its tail.", "The rest of the states lies in shells that aren't named, such as most elements' outer s, or in no orbital, as between the atoms. Most metals' empty p shells aren't projected on, so their neighbours' counts and shares take in part of that weight.", "These states are calculated without spin–orbit coupling, which would split Pt 5d and Se 4p.", "The remaining notes are on the crystal's structure and ground state.", "r²SCAN puts Cu's and Ag's filled d levels too high, so such a compound's gap is typically 0.6 to 1.1 eV too narrow, and can close."], "structure": {"cell": {"a": 6.536, "b": 7.304, "c": 6.69, "beta": 114.75}, "sites": [["Cu", "2m", 0.1595, 0, 0.3608], ["Pt", "1b", 0, 0.5, 0], ["Pt", "1h", 0.5, 0.5, 0.5], ["Pt", "2j", 0.5, 0.2497, 0], ["Se", "2m", 0.2484, 0, 0.7555], ["Se", "2n", 0.2408, 0.5, 0.7782], ["Se", "4o", 0.2806, 0.2679, 0.2309]], "relaxed_in": "r²SCAN", "starting_structure": "a calculated one, made by putting other elements into a structure from the Materials Project or the Crystallography Open Database and relaxing it with the learned potential PET-OMat"}, "values": {"filled_shells": {"Cu 3d": {"electrons_per_atom": 9.7, "centre_eV": -2.31, "lower_mark_eV": -3.6, "upper_mark_eV": -1.1}, "Pt 5d": {"electrons_per_atom": 8.5, "centre_eV": -4.02, "lower_mark_eV": -6.2, "upper_mark_eV": -1.9}, "Se 4p": {"electrons_per_atom": 4.4, "centre_eV": -4.0, "lower_mark_eV": -6.6, "upper_mark_eV": -1.0}}, "states_at_the_fermi_level_per_eV_per_atom": 0.024, "mean_states_per_eV_per_atom_in_ranges_from_the_fermi_level": {"−1.5 to 0 eV": 0.57, "−0.3 to 0 eV": 0.14, "0 to 0.3 eV": 0.04, "0 to 1.5 eV": 0.4}, "shares_at_the_fermi_level_percent": {"Se 4p": 55, "Pt 5d": 21, "Cu 3d": 17, "the rest": 8}, "states_at_the_fermi_level_per_eV_per_atom_of_its_element": {"Cu 3d": 0.028, "Pt 5d": 0.018, "Se 4p": 0.023}}, "ground_state": {"method": "r²SCAN", "program": "our DFT code", "energy_above_hull_meV_per_atom": 15, "magnetic_order": "none"}, "notes_on_the_results": {"notes": ["Within 1.5 eV of the Fermi level the density of states, per eV and atom and averaged over about 0.1 eV, is highest (1.11) at −1.45 eV. Within 1.5 eV of the Fermi level it is lowest (0.018) at +0.05 eV."]}, "run_times": {"this_property": ["Our DFT code, r²SCAN single point with density of states (14 atoms, 180 k-points, 1,089-point k-mesh for the density of states): 49 s on 16 vCPUs (AMD EPYC)."]}}